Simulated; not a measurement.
{"material": "A free film of monoclinic (P2₁/c) ZrO2 with (001) faces, 6 layers of cations thick, in a 2×1 cell, at its crystal's own lattice, bare, doped with 1 × (2 Al for Zr and 1 O vacancy) in the cell", "series": ["A free film of ZrO2, 6 layers of cations thick, with 4 in each, at its crystal's own lattice, doped with 1 × (2 Al for Zr and 1 O vacancy) in the cell. What changes is the phase and its face.", "A free film of a compound in the phase monoclinic (P2₁/c) with (001) faces, 6 layers of cations thick, in a 2×1 cell, at its crystal's own lattice, bare, doped with 1 × (2 Al for the host's cation and 1 O vacancy) in the cell. What changes is the compound.", "A free film of monoclinic (P2₁/c) ZrO2 with (001) faces, 6 layers of cations thick, in a 2×1 cell, at its crystal's own lattice, bare, doped with 1 × (a dopant's neutral group) in the cell. What changes is the dopant."], "method": "Plane-wave PAW DFT in VASP 6.6.1, with static nuclei and a 600 eV cutoff, on a neutral periodic film of Zr22Al2O47 with 14 Å of vacuum and a dipole correction. It was cut from the crystal's r²SCAN+rVV10 structure (indexed on a cell of 5.130, 5.234 and 5.291 Å at 90.0°, 99.1° and 90.0°), with a face of 10.259 × 5.234 Å at 90.0°. Energies are on a 1×2 k-mesh that is shifted off Γ. Levels are on a 1×2 one with Γ, which can miss a band's edge, and so are HSE06's energies, as differences from r²SCAN+rVV10's. One-shot HSE06 is HSE06's energy and levels on r²SCAN+rVV10's orbitals, without self-consistency. There is no vibrational energy, substrate or electrode. The cell has 24 cation sites, 4 in each layer, so the dopants aren't dilute. At each depth the learned potential PET-MAD, with an electrostatic term of ours, searched their sites and surroundings, from the undoped film's r²SCAN+rVV10 structure. The dopants stay in the named layers of cations, or for an anion beside them, and anything that only balances their charge may lie about a layer further. The middle is only 2 layers under a face's, so it isn't the bulk. It is both central layers, which dopants may share, so the sign of the vacuum's step there can depend on which the search took. r²SCAN+rVV10 relaxed the lowest few, with every atom free and steps from PET-MAD, and the other functionals' values are single points on the lowest that keeps the phase, or failing that the lowest. For the solution energy the undoped film takes up 2 cations of corundum and gives off 2 cations of monoclinic ZrO2. By our own mark, a doped film keeps its phase if the bonds of the half of its cations that lie furthest from the dopants are, as vectors, within 0.16 Å of the undoped film's on average.", "known_errors": ["r²SCAN+rVV10's segregation energies, against 4 estimated from annealed surfaces (Y in ZrO2 and Al2O3, Ca in MgO and Mg in Al2O3): 143% off on average (our mark is 50%), and 3 are too large in size; 4 of 4 have the right sign. This missed our marks. Their trends across dopants, and the solution energies, are unchecked.", "The crystals' ionisation energies in HSE06, one-shot or self-consistent, against 9 from photoemission on oxides and GaN: 7% off on average (our mark is 10%), and 3 are too large in size; the changes between them are 71% off (mark 50%), and 24 of 27 go the right way. This missed our marks.", "A search with twice the effort, from another seed, found a lower form, by over 0.05 eV a cell, in 3 of 35 of the dopants' depths that keep their phase. The largest gain was 1.05 eV a cell, or 70% of their mean solution energy.", "In PBEsol, Quantum ESPRESSO's energies for each area differ from VASP's by 1.1% on average, in 82 of our bare films.", "On average over the 319 of our bare ZrO2 films that had both, one-shot HSE06 differs from self-consistent HSE06 by 0.2% in the energy for each area, +0.05 eV (+0.6%) in the ionisation energy and +0.12 eV (+2.4%) in the gap.", "A dopant's own empty level may be further off. One-shot gaps are wider than self-consistent ones by 10% in TiO2, 32% in CeO2, and within 5% of them in our other compounds that had both.", "A doped film often has several nearly tied forms, and which is lowest can change the vacuum's step by 1 eV, or as much as its whole size."], "doubts": ["Some of these results are doubtful; see the notes after them."], "thickness_at_the_crystal's_density_nm": 1.57, "segregation_energy_eV_per_Al": {"about": "The film's energy with the dopants there, over that with them in its middle.", "in the top layer": {"r²SCAN+rVV10": -0.936, "r²SCAN": -0.819, "PBEsol": -0.792, "LDA": -0.917, "one-shot HSE06": -0.667, "methods_agree_on_the_sign": "yes"}, "in the second layer": {"r²SCAN+rVV10": -0.414, "r²SCAN": -0.385, "PBEsol": -0.389, "LDA": -0.399, "one-shot HSE06": -0.324, "methods_agree_on_the_sign": "yes"}}, "about_the_edges": "Against the vacuum beside each face. The film's own edges are its last filled and first empty levels, wherever in the film they lie.", "the_undoped_film's_own_edges_eV": {"r²SCAN+rVV10": {"top": {"ionisation_energy": 8.11, "electron_affinity": 3.84}, "bottom": {"ionisation_energy": 8.11, "electron_affinity": 3.84}, "gap": 4.27}, "one-shot HSE06": {"top": {"ionisation_energy": 8.86, "electron_affinity": 3.36}, "bottom": {"ionisation_energy": 8.87, "electron_affinity": 3.37}, "gap": 5.5}}, "about_the_sites": "Coordinations are Hoppe's effective ones, with their weighted bond lengths, and charges are Bader's. A vacancy's place is the undoped film's O site that is left over when the others are paired with the doped film's anions. Those often move so that two or more sites share the vacancy, and another of them, a few Å away, could then as well have been given.", "with_the_dopants": {"in the top layer": {"search": "PET-MAD relaxed 807 starts, of which 0 left the phase, and r²SCAN+rVV10 relaxed 3. Of PET-MAD's starts, 11 came from the forms that like dopants or hosts take. The others ended +0.00 and +0.01 eV from this one.", "r²SCAN+rVV10_change_in_the_bonds_far_from_them_A": 0.01, "that_change_in_each_layer_from_the_top_A": [0.22, 0.06, 0.02, 0.01, 0.01], "solution_energy_eV_per_Al": {"r²SCAN+rVV10": 0.28, "r²SCAN": 0.268, "PBEsol": 0.323, "LDA": 0.377, "one-shot HSE06": 0.299, "methods_agree_on_the_sign": "yes"}, "change_from_the_undoped_film_in_the_top's_vacuum_over_the_bottom's_eV": {"r²SCAN+rVV10": 0.03, "r²SCAN": 0.03, "PBEsol": 0.03, "LDA": 0.03}, "the_film's_own_edges_eV": {"r²SCAN+rVV10": {"top": {"ionisation_energy": 7.78, "electron_affinity": 3.82}, "bottom": {"ionisation_energy": 7.75, "electron_affinity": 3.8}, "gap": 3.96}, "one-shot HSE06": {"top": {"ionisation_energy": 8.58, "electron_affinity": 3.34}, "bottom": {"ionisation_energy": 8.55, "electron_affinity": 3.32}, "gap": 5.24}}, "r²SCAN+rVV10_sites": [{"what": "Al", "depth_under_the_top_layer_A": 0.1, "coordination": 4.0, "bond_A": 1.792, "bader_charge_e": 2.48}, {"what": "Al", "depth_under_the_top_layer_A": 0.34, "distances_to_those_before_A": [3.58], "coordination": 4.7, "bond_A": 1.883, "bader_charge_e": 2.5}, {"what": "O vacancy", "depth_under_the_top_layer_A": -1.24, "distances_to_those_before_A": [2.31, 2.38]}]}, "in the second layer": {"search": "PET-MAD relaxed 823 starts, of which 16 left the phase, and r²SCAN+rVV10 relaxed 2. Of PET-MAD's starts, 27 came from the forms that like dopants or hosts take. The others ended +0.26 eV from this one.", "r²SCAN+rVV10_change_in_the_bonds_far_from_them_A": 0.04, "that_change_in_each_layer_from_the_top_A": [0.26, 0.63, 0.33, 0.06, 0.03, 0.02], "solution_energy_eV_per_Al": {"r²SCAN+rVV10": 0.802, "r²SCAN": 0.702, "PBEsol": 0.726, "LDA": 0.894, "one-shot HSE06": 0.642, "methods_agree_on_the_sign": "yes"}, "change_from_the_undoped_film_in_the_top's_vacuum_over_the_bottom's_eV": {"r²SCAN": 0.5, "PBEsol": 0.47, "LDA": 0.47}, "the_film's_own_edges_eV": {"r²SCAN+rVV10": {"top": {"ionisation_energy": 8.11, "electron_affinity": 4.24}, "bottom": {"ionisation_energy": 7.62, "electron_affinity": 3.75}, "gap": 3.87}, "one-shot HSE06": {"top": {"ionisation_energy": 8.87, "electron_affinity": 3.76}, "bottom": {"ionisation_energy": 8.38, "electron_affinity": 3.27}, "gap": 5.11}}, "r²SCAN+rVV10_sites": [{"what": "Al", "depth_under_the_top_layer_A": 2.55, "coordination": 4.0, "bond_A": 1.776, "bader_charge_e": 2.48}, {"what": "Al", "depth_under_the_top_layer_A": 2.08, "distances_to_those_before_A": [3.28], "coordination": 5.6, "bond_A": 1.915, "bader_charge_e": 2.52}, {"what": "O vacancy", "depth_under_the_top_layer_A": 3.7, "distances_to_those_before_A": [2.57, 2.82]}]}, "in the middle": {"search": "PET-MAD relaxed 949 starts, of which 358 left the phase, and r²SCAN+rVV10 relaxed 6. Of PET-MAD's starts, 31 came from the forms that like dopants or hosts take. The others ended -0.26 (out of the phase), +0.02, +0.02, +0.07 and +0.16 eV from this one.", "r²SCAN+rVV10_change_in_the_bonds_far_from_them_A": 0.1, "that_change_in_each_layer_from_the_top_A": [0.11, 0.18, 0.47, 0.47, 0.18, 0.11], "solution_energy_eV_per_Al": {"r²SCAN+rVV10": 1.216, "r²SCAN": 1.087, "PBEsol": 1.115, "LDA": 1.294, "one-shot HSE06": 0.966, "methods_agree_on_the_sign": "yes"}, "change_from_the_undoped_film_in_the_top's_vacuum_over_the_bottom's_eV": {"r²SCAN+rVV10": 0.01, "r²SCAN": 0.01, "PBEsol": 0.0, "LDA": 0.0}, "the_film's_own_edges_eV": {"r²SCAN+rVV10": {"top": {"ionisation_energy": 8.21, "electron_affinity": 3.91}, "bottom": {"ionisation_energy": 8.2, "electron_affinity": 3.9}, "gap": 4.3}, "one-shot HSE06": {"top": {"ionisation_energy": 8.97, "electron_affinity": 3.43}, "bottom": {"ionisation_energy": 8.96, "electron_affinity": 3.43}, "gap": 5.53}}, "r²SCAN+rVV10_sites": [{"what": "Al", "depth_under_the_top_layer_A": 7.78, "coordination": 4.0, "bond_A": 1.787, "bader_charge_e": 2.49}, {"what": "Al", "depth_under_the_top_layer_A": 5.26, "distances_to_those_before_A": [4.61], "coordination": 4.0, "bond_A": 1.787, "bader_charge_e": 2.49}, {"what": "O vacancy", "depth_under_the_top_layer_A": 6.33, "distances_to_those_before_A": [2.76, 2.59]}]}}, "r²SCAN+rVV10_structure_with_the_dopants_in_the_top_layer": {"cell_A": [[10.259, 0.0, 0.0], [0.0, 5.234, 0.0], [0.0, 0.0, 29.3]], "fractional_positions": {"O": "0.7194 0.7302 0.7605; 0.9784 0.1669 0.7517; 0.4687 0.2673 0.7481; 0.9649 0.6507 0.7029; 0.4721 0.7876 0.6996; 0.2295 0.3563 0.6966; 0.7278 0.2434 0.6909; 0.2520 0.8919 0.6749; 0.7262 0.7514 0.6704; 0.9889 0.2229 0.6624; 0.4768 0.2777 0.6615; 0.9838 0.7643 0.6110; 0.4816 0.7795 0.6108; 0.7749 0.2270 0.5987; 0.2716 0.2703 0.5981; 0.2406 0.7520 0.5868; 0.7454 0.7218 0.5835; 0.5430 0.1965 0.5710; 0.0365 0.2031 0.5685; 0.5162 0.6983 0.5218; 0.0162 0.7003 0.5217; 0.3181 0.2414 0.5073; 0.8162 0.2385 0.5072; 0.2799 0.7478 0.4971; 0.7811 0.7471 0.4938; 0.0846 0.2918 0.4790; 0.5811 0.2829 0.4789; 0.0551 0.7851 0.4307; 0.5625 0.7734 0.4301; 0.8565 0.2459 0.4177; 0.3582 0.2376 0.4173; 0.3193 0.7312 0.4084; 0.8220 0.7434 0.4031; 0.1199 0.1986 0.3892; 0.6186 0.2171 0.3877; 0.1207 0.7292 0.3372; 0.6188 0.7825 0.3333; 0.8869 0.2542 0.3310; 0.3739 0.1756 0.3281; 0.3786 0.6853 0.3232; 0.8748 0.7601 0.3123; 0.1567 0.2773 0.2959; 0.6501 0.3319 0.2938; 0.1021 0.7743 0.2463; 0.3901 0.8333 0.2413; 0.6693 0.8252 0.2401; 0.8985 0.2791 0.2395", "Zr": "0.8439 0.9406 0.7254; 0.5953 0.5119 0.7237; 0.3440 0.5772 0.6467; 0.8577 0.5134 0.6404; 0.6218 0.0325 0.6338; 0.1272 0.0330 0.6266; 0.3935 0.9535 0.5526; 0.8871 0.9435 0.5514; 0.1677 0.4548 0.5402; 0.6662 0.4462 0.5400; 0.4293 0.5335 0.4625; 0.9306 0.5322 0.4613; 0.2065 0.0296 0.4501; 0.7087 0.0373 0.4488; 0.4677 0.9478 0.3731; 0.9733 0.9523 0.3704; 0.2534 0.4347 0.3593; 0.7383 0.4743 0.3584; 0.2471 0.9243 0.2830; 0.0071 0.5081 0.2785; 0.7818 0.0617 0.2743; 0.5341 0.6446 0.2734", "Al": "0.0590 0.3678 0.7134; 0.3787 0.0972 0.7052"}}, "notes_on_the_results": {"doubts": ["The film with the dopants in the middle is only metastable. Another, in which the bonds far from them change by 0.26 Å, lies 0.26 eV a cell lower in r²SCAN+rVV10. No barrier towards the lower film was calculated, so this one may only rest on a shoulder on the way there.", "The undoped film may have such a lower form too, whether or not its own record has found one, so this doesn't show that the dopants cause it."]}, "run_times": ["a crystal's r²SCAN+rVV10 relaxation in VASP, with steps from PET-MAD, 10 runs (12 to 24 atoms): 274 to 1,537 s each on 16 vCPUs (AMD EPYC, Intel Xeon).", "a search of the faces with the learned potential PET-MAD, 4 runs (36 to 72 atoms): 185 to 308 s each on 16 vCPUs (AMD EPYC, Intel Xeon).", "a film's r²SCAN+rVV10 relaxation in VASP, with steps from PET-MAD, 15 runs (36 to 72 atoms): 556 to 1,624 s each on 16 vCPUs (AMD EPYC, Intel Xeon).", "a crystal's r²SCAN+rVV10 relaxation in VASP, with steps from PET-MAD, 3 runs (10 to 12 atoms): 330 to 446 s each on 8 vCPUs (AMD EPYC, Intel Xeon).", "a search of the dopants' sites with the learned potential PET-MAD, 12 runs (71 atoms): 239 to 754 s each on 32 vCPUs (AMD EPYC, Intel Xeon).", "a search of the dopants' sites with the learned potential PET-MAD, 14 runs (71 atoms): 14 to 112 s each on 8 vCPUs (AMD EPYC, Intel Xeon).", "a film's single points in VASP, in r²SCAN+rVV10, r²SCAN, PBEsol and the LDA, with Bader's charges by critic2, 4 runs (71 to 72 atoms): 1,533 to 2,450 s each on 16 vCPUs (AMD EPYC, Intel Xeon).", "a film's one-shot HSE06 single point in VASP, after one in r²SCAN+rVV10, 4 runs (71 to 72 atoms): 1,026 to 1,998 s each on 16 vCPUs (Intel Xeon).", "a crystal's single points in VASP, in r²SCAN+rVV10, r²SCAN, PBEsol and the LDA, with Bader's charges by critic2, 2 runs (10 to 24 atoms): 283 to 558 s each on 8 vCPUs (AMD EPYC).", "a crystal's one-shot HSE06 single point in VASP, after one in r²SCAN+rVV10 (24 atoms): 138 s on 16 vCPUs (AMD EPYC).", "a crystal's one-shot HSE06 single point in VASP, after one in r²SCAN+rVV10, 2 runs (10 to 12 atoms): 153 to 197 s each on 8 vCPUs (AMD EPYC).", "a crystal's single points in VASP, in r²SCAN+rVV10, r²SCAN, PBEsol and the LDA, with Bader's charges by critic2 (12 atoms): 179 s on 16 vCPUs (AMD EPYC)."]}